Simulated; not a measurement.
{"formula": "GdFe2AsN", "space_group": "Cmcm", "property": "Mössbauer parameters", "of": {"nucleus": "155Gd"}, "method": {"name": "r²SCAN", "program": "dft", "known_error": "In our tests its isomer shifts missed 17 measured ones by 0.02 mm/s on average, of a range of 0.7."}, "notes": ["The parameters are for atoms at rest. Velocities are for the γ ray of 86.5 keV. The coupling is eQVzz, for the ground level's tabulated quadrupole moment Q of +1270 mb (Stone, IAEA, INDC(NDS)-0833, 2021).", "The isomer shift is against a source in SmPd₃, from the density at the nucleus by a straight line that is fitted to the measured shifts of 17 sites. Thirteen of those sites are in closely related silicides, and none is in an oxide. In our tests on three metals, Vzz was 0.4 to 1.6 times the measured one.", "Spin–orbit coupling is left out, which can move the gradients at and beside Gd. In our tests it moved some heavy elements' by next to nothing, and Bi's in Bi₂Se₃ by over half.", "The gradients are those of the magnetic state, whose order, uneven filling of the orbitals or slight distortion can give a site a gradient or an asymmetry that the structure's symmetry forbids.", "The remaining notes are on the crystal's structure and ground state.", "r²SCAN can give a metal moments that are too large, or that the real one lacks, and can choose the wrong order."], "values": {"sites": {"Gd": {"isomer_shift_mm_per_s": 0.63, "quadrupole_coupling_mm_per_s": 4.61, "Vzz_1e21_V_per_m2": 10.5, "asymmetry": 0.23, "Vzz_axis": "along b"}}}, "structure": {"cell": {"a": 3.578, "b": 11.017, "c": 7.257}, "sites": [["Gd", "4c", 0, 0.4643, 0.25], ["Fe", "8f", 0, 0.1687, 0.0447], ["As", "4c", 0, 0.7346, 0.25], ["N", "4a", 0, 0, 0]], "relaxed_in": "r²SCAN", "starting_structure": "a guess, made by putting other elements into another crystal's structure, and relaxing or resizing it with learned potentials"}, "ground_state": {"method": "r²SCAN", "program": "dft", "energy_above_hull_meV_per_atom": 1, "magnetic_order": "antiferromagnetic"}, "notes_on_the_results": {"notes": ["No hyperfine field is given, since in our tests at Eu and Gd its contact part was 3 to 8 times the whole measured field."]}, "run_times": {"this_property": ["r²SCAN single point with electric field gradients, 2 runs (20 atoms, spin-polarised): 3.1 min (300 k-points) and 8.1 min (648 k-points) on 16 vCPUs (Intel Xeon)."]}}